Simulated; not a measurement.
{"film": "amorphous In–Ga–Zn oxide (In:Ga:Zn = 4:2:3)", "defect": "one added H", "series": "Added H atoms in amorphous In–Ga–Zn oxide (In:Ga:Zn = 4:2:3), from site to site", "method": "Plane-wave PAW DFT in our DFT code, at the one k-point (¼, ¼, ¼) and at the film's own fixed lattice. r²SCAN found the structures, with the middle of a smooth cutoff at 330 eV in the searches and then at 540 eV. HSE06, DD-PBE0 and HISS are single points at those structures, at 510 eV. DD-PBE0 has 1/ε∞ = 0.267 of exact exchange, by the film's calculated ε∞, and HISS is a double range-separated hybrid. An even number of electrons was relaxed without spin, and then tested for a lower magnetic state in r²SCAN, but in the hybrids only at saddles with a narrow gap. \"HSE06, relaxed\" is no single point, but has each structure converged again in HSE06. At each charge DFT relaxed starting structures about the site, and for a full shell that stayed there a learned potential proposed more. The lowest form at the site was taken, which needn't be the lowest in the cell. Where hops were searched, it then settled, step by step, into any lower minimum that it reaches with its electrons kept, either over less than 0.2 eV or, if that minimum is no hop away, by a way no higher than its lowest hop. Values are for the settled form unless they say otherwise. H was searched throughout one sphere, of radius 3.5 Å about an O, so its forms lie at different places. At +1 it's a hydroxyl. At −1 it was searched as H⁻ on metal, and separately as a hydroxyl beside two electrons that metals trap within 4.2 Å of the H, and a level takes the lower of those in each method unless it says otherwise. That second search mostly began by drawing two metals together as the O between them made way. It had no learned potential, hops or settling, so how fast its form arises is unknown, and charge 0 wasn't started from it. A hop moves an O or H by over 1.5 Å to another site, or changes what an H is bonded to. It keeps any trapped electrons at every minimum and saddle on its way, and in r²SCAN has a barrier back of at least 0.15 eV. Its barrier is r²SCAN's highest saddle over the start, with no zero-point energy or correction for images. Where it has several, those within 0.1 eV of that one were tested too, and some lower ones, as where its prefactor is large. Its rate adds the waiting time over any of them that lengthens the wait by a quarter or more in some method. An untested one may still be the slowest. A rate is along that one way, and counts no time in any minimum but the start. A hop's end may fall further. A single hop may be undone, so these aren't the activation energies of diffusion. Climbing-image nudged elastic bands (NEBs) ran towards the likeliest neighbouring minima. A saddle was sought at each hump, and any that converged was relaxed down both sides, until saddles, or NEBs with no hump, joined the two ends, or a few rounds had run. The lowest hops found are given, with each sort of end in turn. Rates are from harmonic transition-state theory with quantum modes and no thermal expansion, times Skodje and Truhlar's tunnelling factor for a parabolic barrier. A prefactor is one saddle's rate divided by exp(−barrier/kT), so it includes the zero-point energy, which the barrier leaves out. Every method's rate has r²SCAN's prefactor, in which any other mode within 15 cm⁻¹ of zero counts as 15. The modes are the whole cell's, at the lower cutoff. Structures and charges are r²SCAN's. In, Ga and Zn count as bonded to O within 2.65, 2.35 and 2.5 Å, and to H within 2.45, 2.2 and 2.25. A bond to O is broken or made if it passes that by 0.15 Å on both sides. Coordinates are in Å from the O, the vacant site, the H or the middle of two H.", "film's_making": "The film is modelled by 6 cubic, periodic and stoichiometric cells of 168 atoms, with no surface and no hydrogen of their own. A learned potential cooled each from a melt, at 10 K/ps from 1,900 to 700 K, at no pressure. 2 more of this film's cells were dropped for beginning to crystallise. r²SCAN relaxed the cells to zero pressure, though a cube keeps a shear stress of about 1 GPa, and aged them: it put a vacancy (neutral, and +2) or a proton at each O, or a hydride beside each metal atom, relaxed, undid that and relaxed again, and kept any form that was over 0.04 eV lower with no O–O or metal–metal bond. A wider search can still find lower ones. A sputtered or ALD film isn't made so, and its structure may differ.", "known_errors": "At 34 sites r²SCAN's search was repeated with twice the effort and another seed. Of their 50 lowest barriers, 37 stayed within 0.05 eV. The rest moved by a median of 24%, and three several-fold, mostly as the defect began in another form. At the full cutoff and with opposite finite differences, 12 hops' r²SCAN prefactors moved by 0.08 of a decade (root mean square; 20%), but the harmonic approximation itself wasn't tested. Converged again in cells eight times as large, in r²SCAN at the lower cutoff, 61 barriers moved by 0.10 eV (root mean square; 12% of their mean), and most where the defect rearranges the film widely. Nine more had saddles whose filled level lay over r²SCAN's conduction edge or within 0.3 eV of it, and at least four of those ionised. Even with their electrons kept at the defect, the nine fell by 25% on average (17% in HSE06 at those structures), and two by over 75%. At the same structures, 31 r²SCAN barriers differed in VASP by 0.05 eV (root mean square; 6%). Against the RPA at the same structures, 36 barriers of defects with H were on average 12% lower in r²SCAN, and 7 to 8% in HSE06 and DD-PBE0, while HISS's scattered by 12%. For 24 of bare vacancies, the root mean square difference was 5% in HSE06 and DD-PBE0, 10% in r²SCAN and 14% in HISS. ", "lab_check": "We found no measurement of single hops in a film, or of H⁻'s, so only H⁺'s long-range diffusion was tested. For H⁺ in crystalline In₂O₃, HSE06's diffusivity at 450 °C was 6 times the measured one, within our bar of 30 times, but its activation energy was 44% (0.21 eV) too high, which misses our bar of 25%. In amorphous InGaZnO₄, HSE06's diffusivity (a geometric mean of eight cells) was off from four measured ones by a factor of 12 (from the logarithms' root mean square), within the bar of 30, being about 12 times too low at 100 °C and 19 times too high at 400. Its activation energy was 54% (0.44 eV) over the slope through those four, which misses the bar of 25%, and the other methods' were 46 to 68% over. The search was widened after the first comparison, in which HSE06 had a factor of 14 and 61%. The four are from one study, by way of a later paper's figure, of films rich in H whose ratio we took to be 1:1:1, and don't lie on one line: deuterium's slope up to 200 °C is 0.89 eV, and H's from 300 °C is 1.29. In crystalline ZnO, where we set no bar as measured slopes disagree, HSE06's diffusivity at 300 °C was about 85 times two measured ones, which traps may lower. Models of films' anneals and transistors' drift that were built on like calculations have missed their tests against measurements.", "cell": {"atoms": "In32 Ga16 Zn24 O96", "side_Å": 13.03, "film's_density_g/cm³": 6.04}, "site": "cell 6, site 97, an O that was chosen at random, apart from its cell's others", "charges": [{"charge": "+1", "start": {"hydrogen_is": "a hydroxyl", "hydrogen": [{"nearest_O_Å": 1.021, "next_O_Å": 1.5, "between_those_O_Å": 2.52, "nearest_O's_metals": "Ga at 1.86 Å (4 O), In at 2.09 Å (5 O)", "Bader_charge_e": 0.63}]}, "search": "45 relaxations at neighbouring places, 71 NEBs and 78 saddles", "hops": [{"hop": "the proton moves to another O", "saddles_on_the_way": 1, "H_moves_Å": [0.61], "film's_change": {"furthest_move": "Ga by 1.01 Å", "move_over_0.5_Å": "1 Ga and 1 O", "bonds_broken": "1 Ga–O", "bonds_made": "1 Ga–O"}, "saddle": {"its_unstable_mode_moves_most": "Ga", "hydrogen": [{"nearest_O_Å": 1.045, "next_O_Å": 1.45, "between_those_O_Å": 2.49, "nearest_O's_metals": "Zn at 2.03 Å (5 O), In at 2.19 Å (5 O), In at 2.23 Å (6 O)", "Bader_charge_e": 0.62}], "moving_O's_metals": "Ga at 2.01 Å (5 O), In at 2.08 Å (5 O), Ga at 2.32 Å (4 O), In at 2.40 Å (6 O)", "atoms_within_3.5_Å_of_the_moving_O_xyz": "O 0.00 0.00 0.00; Ga 1.20 -1.58 -0.33; In -0.03 1.13 -1.75; Ga -1.93 -0.34 1.24; In 0.18 1.96 1.37; O 0.87 -2.04 1.46; O 0.81 -1.16 -2.41; O -1.32 0.94 2.35; O -0.76 2.72 -0.48; O -1.54 0.16 -2.84; O -1.85 -2.15 1.69; O -3.28 -0.40 -0.06; O 3.04 -1.34 -0.10; O 1.40 0.77 2.98", "imaginary_wavenumber_cm⁻¹": 122}, "end": {"hydrogen_is": "a hydroxyl", "hydrogen": [{"nearest_O_Å": 0.997, "next_O_Å": 1.63, "between_those_O_Å": 2.6, "nearest_O's_metals": "Zn at 2.05 Å (5 O), In at 2.25 Å (5 O), In at 2.25 Å (6 O)", "Bader_charge_e": 0.61}]}, "end_over_the_start_eV": {"r²SCAN": -0.2, "HSE06": -0.16, "DD-PBE0": -0.16, "HISS": -0.15, "HSE06, relaxed": -0.18}, "barrier_eV": {"r²SCAN": 0.26, "HSE06": 0.32, "DD-PBE0": 0.33, "HISS": 0.43, "HSE06, relaxed": 0.32}, "barrier's_range_across_methods": {"eV": 0.17, "percent_of_their_mean": 52}, "zero-point_change_eV": -0.05, "rates": {"100 °C": {"prefactor_THz": 27.0, "log10_of_the_rate_per_second": {"r²SCAN": 10.0, "HSE06": 9.1, "DD-PBE0": 8.9, "HISS": 7.6, "HSE06, relaxed": 9.1}, "range_in_decades": 2.3, "H's_rate_over_D's": 1.1}, "250 °C": {"prefactor_THz": 21.0, "log10_of_the_rate_per_second": {"r²SCAN": 10.9, "HSE06": 10.2, "DD-PBE0": 10.1, "HISS": 9.2, "HSE06, relaxed": 10.2}, "range_in_decades": 1.7, "H's_rate_over_D's": 1.1}, "400 °C": {"prefactor_THz": 19.0, "log10_of_the_rate_per_second": {"r²SCAN": 11.4, "HSE06": 10.9, "DD-PBE0": 10.8, "HISS": 10.1, "HSE06, relaxed": 10.9}, "range_in_decades": 1.3, "H's_rate_over_D's": 1.1}}}, {"hop": "the proton moves to another O", "saddles_on_the_way": 3, "H_moves_Å": [3.55], "film's_change": {"furthest_move": "Ga by 1.06 Å", "move_over_0.5_Å": "1 Ga and 1 O", "bonds_broken": "1 Ga–O", "bonds_made": "2 Ga–O"}, "saddle": {"its_unstable_mode_moves_most": "H", "hydrogen": [{"nearest_O_Å": 1.046, "next_O_Å": 1.44, "between_those_O_Å": 2.4, "nearest_O's_metals": "Ga at 1.91 Å (4 O), In at 2.09 Å (5 O), Zn at 2.48 Å (5 O)", "Bader_charge_e": 0.62}], "atoms_within_3.5_Å_of_the_moving_H_xyz": "H 0.00 0.00 0.00; O -0.36 0.46 0.87; O -0.28 -0.61 -1.28; Ga -1.98 0.64 -0.11; O 2.27 -1.10 0.48; In 0.93 -2.28 -0.77; In 0.90 2.06 1.37; Zn 2.81 0.39 -0.71; O -1.69 2.17 -1.06; Ga 0.54 -0.40 -2.97; O 1.81 0.77 -2.38; O -3.26 -0.44 -0.91; O 2.81 1.88 0.52; O -3.00 0.60 1.61; Zn 2.48 -0.59 2.36; Zn -1.59 0.76 3.00", "imaginary_wavenumber_cm⁻¹": 91}, "end": {"hydrogen_is": "a hydroxyl", "hydrogen": [{"nearest_O_Å": 0.967, "next_O_Å": 2.64, "between_those_O_Å": 3.18, "nearest_O's_metals": "Ga at 1.92 Å (4 O), In at 2.16 Å (5 O), Zn at 2.40 Å (5 O)", "Bader_charge_e": 0.59}]}, "end_over_the_start_eV": {"r²SCAN": 0.31, "HSE06": 0.3, "DD-PBE0": 0.29, "HISS": 0.22, "HSE06, relaxed": 0.31}, "barrier_eV": {"r²SCAN": 0.86, "HSE06": 0.89, "DD-PBE0": 0.91, "HISS": 1.01, "HSE06, relaxed": 0.9}, "barrier's_range_across_methods": {"eV": 0.15, "percent_of_their_mean": 16}, "zero-point_change_eV": -0.06, "other_saddles_that_slow_it": [{"over_r²SCAN's_highest_eV": {"r²SCAN": -0.04, "HSE06": -0.03, "DD-PBE0": -0.04, "HISS": -0.1}, "imaginary_wavenumber_cm⁻¹": 99, "zero-point_change_eV": 0.0, "prefactor_THz": {"100 °C": 5.4, "250 °C": 6.6, "400 °C": 7.5}}], "rates": {"100 °C": {"prefactor_THz": 20.0, "log10_of_the_rate_per_second": {"r²SCAN": 1.4, "HSE06": 0.9, "DD-PBE0": 0.7, "HISS": -0.4, "HSE06, relaxed": 0.8}, "range_in_decades": 1.7, "H's_rate_over_D's": 1.0}, "250 °C": {"prefactor_THz": 14.0, "log10_of_the_rate_per_second": {"r²SCAN": 4.6, "HSE06": 4.2, "DD-PBE0": 4.1, "HISS": 3.4, "HSE06, relaxed": 4.2}, "range_in_decades": 1.2, "H's_rate_over_D's": 1.0}, "400 °C": {"prefactor_THz": 11.0, "log10_of_the_rate_per_second": {"r²SCAN": 6.4, "HSE06": 6.1, "DD-PBE0": 6.0, "HISS": 5.4, "HSE06, relaxed": 6.1}, "range_in_decades": 0.9, "H's_rate_over_D's": 1.0}}, "notes": ["Its rates, and H's over D's (in r²SCAN), count the other saddle given too, while the barrier and the prefactor beside them are those of r²SCAN's highest alone. A height over it is from single points at both saddles, as the search left them, with spin tested only at a narrow gap. Relaxed HSE06 takes HSE06's."]}, {"hop": "the proton moves to another O", "saddles_on_the_way": 3, "at_the_highest": "a rearrangement on the way", "H_moves_Å": [3.52], "film's_change": {"furthest_move": "Ga by 1.38 Å", "move_over_0.5_Å": "1 Ga and 2 O", "bonds_broken": "1 Ga–O and 1 Zn–O", "bonds_made": "1 Ga–O"}, "saddle": {"its_unstable_mode_moves_most": "Ga", "hydrogen": [{"nearest_O_Å": 0.971, "next_O_Å": 2.36, "between_those_O_Å": 2.55, "nearest_O's_metals": "Ga at 1.91 Å (5 O), In at 2.14 Å (6 O), Zn at 2.27 Å (4 O)", "Bader_charge_e": 0.61}], "moving_O's_metals": "In at 2.10 Å (5 O), Ga at 2.14 Å (5 O), Ga at 2.28 Å (5 O), In at 2.31 Å (6 O)", "atoms_within_3.5_Å_of_the_moving_O_xyz": "O 0.00 0.00 0.00; In 0.04 1.03 -1.83; Ga 1.30 -1.64 -0.45; Ga -1.93 -0.43 1.12; In 0.35 1.94 1.20; O 0.93 -2.11 1.31; O -1.28 1.00 2.22; O 0.87 -1.15 -2.40; O -0.63 2.68 -0.60; O 1.42 0.70 2.75; O -1.75 -2.22 1.55; O -3.20 -0.32 -0.19; O -1.46 0.10 -2.96; O 3.12 -1.35 -0.10", "imaginary_wavenumber_cm⁻¹": 117}, "end": {"hydrogen_is": "a hydroxyl", "hydrogen": [{"nearest_O_Å": 0.975, "next_O_Å": 2.18, "between_those_O_Å": 3.02, "nearest_O's_metals": "Ga at 2.04 Å (5 O), In at 2.16 Å (6 O), Zn at 2.30 Å (4 O)", "Bader_charge_e": 0.59}]}, "end_over_the_start_eV": {"r²SCAN": 0.43, "HSE06": 0.43, "DD-PBE0": 0.43, "HISS": 0.4}, "barrier_eV": {"r²SCAN": 1.02, "HSE06": 1.12, "DD-PBE0": 1.13, "HISS": 1.22, "HSE06, relaxed": 1.13}, "barrier's_range_across_methods": {"eV": 0.2, "percent_of_their_mean": 18}, "zero-point_change_eV": -0.03, "rates": {"100 °C": {"prefactor_THz": 21.0, "log10_of_the_rate_per_second": {"r²SCAN": -0.5, "HSE06": -1.9, "DD-PBE0": -2.0, "HISS": -3.2, "HSE06, relaxed": -2.0}, "range_in_decades": 2.7, "H's_rate_over_D's": 0.8}, "250 °C": {"prefactor_THz": 22.0, "log10_of_the_rate_per_second": {"r²SCAN": 3.5, "HSE06": 2.5, "DD-PBE0": 2.4, "HISS": 1.6, "HSE06, relaxed": 2.4}, "range_in_decades": 1.9, "H's_rate_over_D's": 0.8}, "400 °C": {"prefactor_THz": 24.0, "log10_of_the_rate_per_second": {"r²SCAN": 5.7, "HSE06": 5.0, "DD-PBE0": 4.9, "HISS": 4.2, "HSE06, relaxed": 4.9}, "range_in_decades": 1.5, "H's_rate_over_D's": 0.9}}, "notes": ["At the end, relaxing in HSE06 led to another structure, with a move of 0.7 Å, so that has no value."]}], "notes": ["The search ended while the defect was still finding lower forms, so few of this one's hops were tried."]}, {"charge": "−1", "start": {"hydrogen_is": "H on metal", "hydrogen": [{"nearest_O_Å": 2.426, "its_metals": "In at 1.88 Å (5 O), Ga at 1.97 Å (4 O), Ga at 2.06 Å (4 O)", "Bader_charge_e": -0.48}]}, "search": "22 relaxations at neighbouring places, 12 NEBs and 18 saddles", "ionising": "It can give electrons to the conduction band, as it becomes a hydroxyl. In r²SCAN the lowest such way found has its top 0.81 eV over the start. That is only an upper bound, and has no rate, since the band lies well over its true edge at this k-point.", "hops": [{"hop": "H moves among the metals", "saddles_on_the_way": 2, "H_moves_Å": [2.84], "film's_change": {"furthest_move": "O by 1.13 Å", "move_over_0.5_Å": "4 O and 1 Zn", "bonds_broken": "2 In–O", "bonds_made": "3 Zn–O"}, "saddle": {"its_unstable_mode_moves_most": "H", "hydrogen": [{"nearest_O_Å": 2.234, "its_metals": "Ga at 1.57 Å (4 O)", "Bader_charge_e": -0.41}], "atoms_within_3.5_Å_of_the_moving_H_xyz": "H 0.00 0.00 0.00; Ga 0.60 -1.36 0.52; O -0.50 2.17 -0.21; Ga -1.92 1.32 0.60; O -0.36 -2.04 -1.25; O 2.16 -0.55 1.27; O -0.42 -1.76 2.08; O -1.51 0.99 2.38; O -3.03 0.00 0.06; O 2.18 1.51 -1.70; In -2.43 -1.88 -0.73; In 3.09 0.77 0.07; In 0.10 2.32 -2.21; Zn 0.86 3.14 0.81", "imaginary_wavenumber_cm⁻¹": 87}, "end": {"hydrogen_is": "H on metal", "hydrogen": [{"nearest_O_Å": 2.351, "its_metals": "Ga at 1.58 Å (4 O), In at 2.36 Å (5 O)", "Bader_charge_e": -0.41}]}, "end_over_the_start_eV": {"r²SCAN": 0.16, "HSE06": 0.14, "DD-PBE0": 0.13, "HISS": 0.1, "HSE06, relaxed": 0.14}, "barrier_eV": {"r²SCAN": 0.31, "HSE06": 0.24, "DD-PBE0": 0.22, "HISS": 0.12, "HSE06, relaxed": 0.25}, "barrier's_range_across_methods": {"eV": 0.19, "percent_of_their_mean": 84}, "zero-point_change_eV": 0.05, "rates": {"100 °C": {"prefactor_THz": 0.049, "log10_of_the_rate_per_second": {"r²SCAN": 6.5, "HSE06": 7.4, "DD-PBE0": 7.7, "HISS": 9.1, "HSE06, relaxed": 7.3}, "range_in_decades": 2.6, "H's_rate_over_D's": 0.9}, "250 °C": {"prefactor_THz": 0.065, "log10_of_the_rate_per_second": {"r²SCAN": 7.8, "HSE06": 8.5, "DD-PBE0": 8.7, "HISS": 9.7, "HSE06, relaxed": 8.4}, "range_in_decades": 1.8, "H's_rate_over_D's": 1.0}, "400 °C": {"prefactor_THz": 0.074, "log10_of_the_rate_per_second": {"r²SCAN": 8.6, "HSE06": 9.1, "DD-PBE0": 9.2, "HISS": 10.0, "HSE06, relaxed": 9.0}, "range_in_decades": 1.4, "H's_rate_over_D's": 1.0}}, "notes": ["In HISS there is little or no barrier back, so the end wouldn't last."]}, {"hop": "H moves among the metals", "saddles_on_the_way": 1, "H_moves_Å": [3.34], "film's_change": {"furthest_move": "Zn by 0.94 Å", "move_over_0.5_Å": "1 Zn and 2 O", "bonds_broken": "2 In–O and 1 Zn–O"}, "saddle": {"its_unstable_mode_moves_most": "H", "hydrogen": [{"nearest_O_Å": 2.294, "its_metals": "Ga at 1.64 Å (4 O)", "Bader_charge_e": -0.43}], "atoms_within_3.5_Å_of_the_moving_H_xyz": "H 0.00 0.00 0.00; Ga -1.43 0.29 -0.75; O -0.20 1.22 -1.93; Zn 1.17 1.91 -0.70; O -2.03 -0.01 1.22; O 2.13 -1.26 -0.48; Ga -1.29 -1.66 1.61; O -0.09 -2.60 0.54; Ga 0.88 -2.42 -1.07; In -1.33 2.06 1.42; O 0.56 1.69 2.36; O -2.68 -0.87 -1.40; O -0.15 3.19 0.03; O -2.49 1.95 -0.45; In 1.00 -0.11 3.32; O 3.00 1.74 -0.24", "imaginary_wavenumber_cm⁻¹": 165}, "end": {"hydrogen_is": "H on metal", "hydrogen": [{"nearest_O_Å": 2.404, "its_metals": "Zn at 1.65 Å (3 O), In at 2.21 Å (5 O)", "Bader_charge_e": -0.43}]}, "end_over_the_start_eV": {"r²SCAN": 0.6, "HSE06": 0.6, "DD-PBE0": 0.59, "HISS": 0.55, "HSE06, relaxed": 0.59}, "barrier_eV": {"r²SCAN": 1.14, "HSE06": 1.11, "DD-PBE0": 1.11, "HISS": 1.12, "HSE06, relaxed": 1.12}, "barrier's_range_across_methods": {"eV": 0.02, "percent_of_their_mean": 2}, "zero-point_change_eV": 0.01, "rates": {"100 °C": {"prefactor_THz": 0.8, "log10_of_the_rate_per_second": {"r²SCAN": -3.4, "HSE06": -3.1, "DD-PBE0": -3.1, "HISS": -3.2, "HSE06, relaxed": -3.2}, "range_in_decades": 0.3, "H's_rate_over_D's": 1.2}, "250 °C": {"prefactor_THz": 0.87, "log10_of_the_rate_per_second": {"r²SCAN": 1.0, "HSE06": 1.2, "DD-PBE0": 1.2, "HISS": 1.1, "HSE06, relaxed": 1.2}, "range_in_decades": 0.2, "H's_rate_over_D's": 1.1}, "400 °C": {"prefactor_THz": 0.91, "log10_of_the_rate_per_second": {"r²SCAN": 3.4, "HSE06": 3.6, "DD-PBE0": 3.6, "HISS": 3.6, "HSE06, relaxed": 3.6}, "range_in_decades": 0.2, "H's_rate_over_D's": 1.1}}}]}], "note_on_the_runs": "A run of rough relaxations has up to four, with the time of all and the steps of the longest.", "run_times": ["rough r²SCAN relaxations of a search, in our DFT code, 14 runs (169 atoms): 157 to 677 s each on 8 vCPUs (AMD EPYC, Intel Xeon).", "rough r²SCAN bands, with their saddles and descents, in our DFT code, 83 runs (169 atoms): 147 to 3,437 s each on 8 vCPUs (AMD EPYC, Intel Xeon).", "rough r²SCAN relaxations of a search, in our DFT code, 6 runs (169 atoms): 313 to 832 s each on 4 vCPUs (AMD EPYC, Intel Xeon).", "r²SCAN saddle search and single point, in our DFT code, 6 runs (169 atoms): 213 to 388 s each on 8 vCPUs (AMD EPYC).", "single points in HSE06, DD-PBE0, HISS, with the search for lower states, in our DFT code, 7 runs (169 atoms): 40 to 59 s each on one H100.", "HSE06 saddle search and single point, in our DFT code, 3 runs (169 atoms): 30 to 32 s each on one H100.", "r²SCAN relaxation and single point, in our DFT code, 5 runs (169 atoms): 179 to 593 s each on 8 vCPUs (AMD EPYC, Intel Xeon).", "HSE06 relaxation and single point, in our DFT code, 3 runs (169 atoms): 24 to 32 s each on one H100.", "the whole cell's rough r²SCAN force constants, by finite differences, in our DFT code, 6 runs (169 atoms): 187 to 227 s each on one H100.", "HSE06 saddle search and single point, in our DFT code, 2 runs (169 atoms): 32 to 44 s each on one H200.", "single points in HSE06, DD-PBE0, HISS, with the search for lower states, in our DFT code, 3 runs (169 atoms): 37 to 46 s each on one H200.", "HSE06 relaxation and single point, in our DFT code, 2 runs (169 atoms): 28 to 31 s each on one H200.", "the whole cell's rough r²SCAN force constants, by finite differences, in our DFT code, 3 runs (169 atoms): 169 to 194 s each on one H200.", "single points in r²SCAN, HSE06, DD-PBE0, HISS, with the search for lower states, in our DFT code, 4 runs (169 atoms): 41 to 66 s each on one H100."]}